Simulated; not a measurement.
{"material": "GeBi₂Te₄ on Cu₂WS₄", "family": "stacked monolayers of unlike semiconductors", "design": {"first": "Cu2WS4", "second": "GeBi2Te4"}, "what": "The band offsets of one monolayer on another. The barrier for an electron is the second sheet's conduction edge less the first's, and for a hole the first's valence edge less the second's. Where a sheet's two faces are of different elements, the one named last faces the other sheet. A polar sheet's free structure may be given either way up. No sheet's stability was tested. Structures are Cartesian, in Å.", "method": "The programs are VASP 6.6.1 (our patched build r9) and our DFT code, both without spin polarisation. Each free sheet is relaxed in r²SCAN+rVV10 in VASP, within its structure type, after a rough relaxation in PBEsol. Its band edges against the vacuum are from HSE06 in VASP, plus a shift by spin–orbit coupling. Its r²SCAN edges, which are given for comparison, are also VASP's, without the coupling. For Cu₂WS₄, the spin–orbit shift is from r²SCAN in VASP. For GeBi₂Te₄, the spin–orbit shift is the difference between HSE06's bands with and without the coupling, in our DFT code. That sheet's bands are then interpolated onto a finer k-mesh, with the help of r²SCAN's bands with the coupling, also from our DFT code. A slightly strained common cell gives the spacing, the binding and the dipole that joining makes, which is added to the offsets. The stack is relaxed in r²SCAN+rVV10 in VASP, with no dipole correction, and then in our DFT code, with a dipole correction, to forces of 0.03 eV/Å. Its binding and dipole are from single points in r²SCAN+rVV10 in our DFT code, with a dipole correction and without spin–orbit coupling. The common cell stands for a twisted or incommensurate stack, on which the spacing and binding depend. The sheets' mixing of states and screening of each other are left out, as are excitons, and an alloy is one ordered cell. The check against measurements used only VASP, with spin–orbit shifts from r²SCAN, so the steps in our DFT code are untested against measurement.", "check_against_measurements": {"summary": "No barrier for electrons was scored against a measurement in this family. Five between dichalcogenides of Mo, W or Pt were missed by 0.07 eV on average (Baranowski 2017, Li 2021, Catanzaro 2023, Zhao 2024, Zhang 2025). The one that was found for another sheet, from MoS₂ into BN, is converted from two measurements for holes that disagree (Xing 2020, Huberich 2026), and the calculation is 1.3 eV under their mean. The barrier for holes failed its check, mostly through doubtful measurements that it missed by up to 2.8 eV, as from WSe₂ into SnS₂ (Zribi 2019). It was 0.4 to 0.5 eV too small into BN from three dichalcogenides (Ulstrup 2019, Sushko 2020, Magorrian 2022), and 0.4 too large from MoSe₂ into PbI₂ (Xiao 2020). From WS₂ into GaS it is 0.97 eV, against 0.58 for stoichiometric GaS and 0.92 for a sulphur-poor film (Lu 2021). The least change below is a guess from those misses. No binding energy was checked.", "properties": {"barrier for electrons": {"bar": "unchecked", "least_change_taken_as_resolved": "0.6 eV"}}, "failed": {"barrier for holes": "an error in a change of 1.12 eV, against a bar of 0.35 and 1.07 for predicting no change, mostly through three doubtful measurements among nine"}}, "first": {"name": "Cu2WS4", "formula": "Cu2WS4", "structure_type": "tetrahedra that share edges", "edges_against_the_facing_vacuum_eV": {"r2SCAN": {"valence": -5.864, "conduction": -4.085}, "HSE06": {"valence": -6.38, "conduction": -3.859}, "HSE06_with_spin_orbit_shift": {"valence": -6.376, "conduction": -3.891}}, "edges_in_this_cell's_zone": ["0.82 Å⁻¹ from Γ", "0.06 Å⁻¹ from Γ"], "gap_eV": 2.485, "least_direct_gap_eV": 2.894, "vacuum_rise_from_far_to_facing_side_eV": 0.0, "before_relaxing": {"symbols": ["Cu", "S", "S", "W", "S", "S", "Cu"], "cell": [[5.444, 0.0, 0.0], [0.0, 5.444, 0.0], [0.0, 0.0, 16.394408]], "positions": [[2.722, 0.0, 8.197204], [1.296216, 1.296216, 7.0], [4.147784, 1.296216, 9.394408], [0.0, 0.0, 8.197204], [1.296216, 4.147784, 9.394408], [4.147784, 4.147784, 7.0], [0.0, 2.722, 8.197204]]}, "relaxed": {"symbols": ["Cu", "S", "S", "W", "S", "S", "Cu"], "cell": [[5.394878, 0.0, 0.0], [0.0, 5.394878, 0.0], [0.0, 0.0, 16.58232]], "positions": [[2.697439, 0.0, 8.29116], [1.288428, 1.288428, 7.0], [4.10645, 1.288428, 9.58232], [0.0, 0.0, 8.29116], [1.288428, 4.10645, 9.58232], [4.10645, 4.10645, 7.0], [0.0, 2.697439, 8.29116]]}}, "second": {"name": "GeBi2Te4", "formula": "GeBi2Te4", "structure_type": "seven planes, like GeBi₂Te₄", "edges_against_the_facing_vacuum_eV": {"r2SCAN": {"valence": -5.325, "conduction": -4.1}, "HSE06": {"valence": -5.469, "conduction": -4.064}, "HSE06_with_spin_orbit_shift": {"valence": -5.32, "conduction": -4.788}}, "edges_in_this_cell's_zone": ["0.39 Å⁻¹ from Γ", "Γ"], "gap_eV": 0.532, "least_direct_gap_eV": 0.641, "vacuum_rise_from_far_to_facing_side_eV": -0.0, "before_relaxing": {"symbols": ["Ge", "Te", "Te", "Bi", "Bi", "Te", "Te"], "cell": [[4.359044, 0.0, 0.0], [-2.179522, 3.775043, 0.0], [0.0, 0.0, 25.003277]], "positions": [[0.0, -0.0, 12.501639], [0.0, 2.516695, 10.839221], [2.179522, 1.258348, 14.164056], [2.179522, 1.258348, 8.738239], [0.0, 2.516695, 16.265038], [0.0, -0.0, 7.0], [0.0, -0.0, 18.003277]]}, "relaxed": {"symbols": ["Ge", "Te", "Te", "Bi", "Bi", "Te", "Te"], "cell": [[4.322099, 0.0, 0.0], [-2.161049, 3.743047, 0.0], [0.0, 0.0, 25.002492]], "positions": [[0.0, 0.0, 12.501247], [0.0, 2.495365, 10.846058], [2.161049, 1.247682, 14.156435], [2.161049, 1.247682, 8.742916], [-0.0, 2.495365, 16.259577], [0.0, 0.0, 7.000001], [0.0, 0.0, 18.002493]]}}, "alignment": "type I, with both carriers lowest in GeBi₂Te₄", "barriers_from_first_into_second_eV": {"electron": -0.945, "hole": -1.008}, "stack": {"principal_strains": [[0.0206, 0.0007], [-0.0007, -0.0194]], "spacing_A": 3.271, "rigid_binding_meV_per_A2": 13.3, "rise_of_second_sheet_by_the_dipole_eV": -0.048, "before_relaxing": {"symbols": ["Cu", "S", "S", "W", "S", "S", "Cu", "Cu", "S", "S", "W", "S", "S", "Cu", "Cu", "S", "S", "W", "S", "S", "Cu", "Cu", "S", "S", "W", "S", "S", "Cu", "Cu", "S", "S", "W", "S", "S", "Cu", "Cu", "S", "S", "W", "S", "S", "Cu", "Cu", "S", "S", "W", "S", "S", "Cu", "Cu", "S", "S", "W", "S", "S", "Cu", "Ge", "Te", "Te", "Bi", "Bi", "Te", "Te", "Ge", "Te", "Te", "Bi", "Bi", "Te", "Te", "Ge", "Te", "Te", "Bi", "Bi", "Te", "Te", "Ge", "Te", "Te", "Bi", "Bi", "Te", "Te", "Ge", "Te", "Te", "Bi", "Bi", "Te", "Te", "Ge", "Te", "Te", "Bi", "Bi", "Te", "Te", "Ge", "Te", "Te", "Bi", "Bi", "Te", "Te", "Ge", "Te", "Te", "Bi", "Bi", "Te", "Te", "Ge", "Te", "Te", "Bi", "Bi", "Te", "Te", "Ge", "Te", "Te", "Bi", "Bi", "Te", "Te", "Ge", "Te", "Te", "Bi", "Bi", "Te", "Te", "Ge", "Te", "Te", "Bi", "Bi", "Te", "Te", "Ge", "Te", "Te", "Bi", "Bi", "Te", "Te", "Ge", "Te", "Te", "Bi", "Bi", "Te", "Te", "Ge", "Te", "Te", "Bi", "Bi", "Te", "Te"], "cell": [[15.422138, 0.0, 0.0], [0.302819, 15.419164, 0.0], [0.0, 0.0, 31.076812]], "positions": [[2.041324, 5.782186, 8.29116], [1.993, 7.709582, 7.0], [3.9674, 5.696026, 9.58232], [0.15141, 7.709582, 8.29116], [4.046489, 9.723137, 9.58232], [6.020888, 7.709582, 7.0], [2.117029, 9.636977, 8.29116], [5.972564, 9.636977, 8.29116], [5.92424, 11.564373, 7.0], [7.898639, 9.550817, 9.58232], [4.082649, 11.564373, 8.29116], [7.977728, 13.577928, 9.58232], [9.952127, 11.564373, 7.0], [6.048268, 13.491768, 8.29116], [2.192734, 13.491768, 8.29116], [1.841591, -0.0, 7.0], [4.118809, 13.405608, 9.58232], [0.0, 0.0, 8.29116], [3.895079, 2.013555, 9.58232], [5.869478, 0.0, 7.0], [1.96562, 1.927395, 8.29116], [5.821154, 1.927395, 8.29116], [5.77283, 3.854791, 7.0], [7.747229, 1.841236, 9.58232], [3.931239, 3.854791, 8.29116], [7.826318, 5.868346, 9.58232], [9.800718, 3.854791, 7.0], [5.896859, 5.782186, 8.29116], [9.752393, 5.782186, 8.29116], [9.704069, 7.709582, 7.0], [11.678469, 5.696026, 9.58232], [7.862479, 7.709582, 8.29116], [11.757558, 9.723137, 9.58232], [13.731957, 7.709582, 7.0], [9.828098, 9.636977, 8.29116], [13.683633, 9.636977, 8.29116], [13.635309, 11.564373, 7.0], [0.18757, 9.550817, 9.58232], [11.793718, 11.564373, 8.29116], [0.266659, 13.577928, 9.58232], [2.241058, 11.564373, 7.0], [13.759337, 13.491768, 8.29116], [9.903803, 13.491768, 8.29116], [9.55266, 0.0, 7.0], [11.829878, 13.405608, 9.58232], [7.711069, -0.0, 8.29116], [11.606148, 2.013555, 9.58232], [13.580547, -0.0, 7.0], [9.676689, 1.927395, 8.29116], [13.532223, 1.927395, 8.29116], [13.483899, 3.854791, 7.0], [0.03616, 1.841236, 9.58232], [11.642308, 3.854791, 8.29116], [0.115249, 5.868346, 9.58232], [2.089649, 3.854791, 7.0], [13.607928, 5.782186, 8.29116], [14.926063, 11.477387, 18.575566], [13.178845, 9.764146, 20.230755], [12.540523, 12.162683, 16.920378], [12.540523, 12.162683, 22.333897], [13.178845, 9.764146, 14.817236], [14.926063, 11.477387, 24.076812], [14.926063, 11.477387, 13.07432], [13.817169, 7.36561, 18.575566], [12.069951, 5.652369, 20.230755], [11.431629, 8.050906, 16.920378], [11.431629, 8.050906, 22.333897], [12.069951, 5.652369, 14.817236], [13.817169, 7.36561, 24.076812], [13.817169, 7.36561, 13.07432], [12.708274, 3.253833, 18.575566], [10.961057, 1.540592, 20.230755], [10.322734, 3.939129, 16.920378], [10.322734, 3.939129, 22.333897], [10.961057, 1.540592, 14.817236], [12.708274, 3.253833, 24.076812], [12.708274, 3.253833, 13.07432], [11.902199, 14.561219, 18.575566], [10.154982, 12.847979, 20.230755], [9.516659, 15.246515, 16.920378], [9.516659, 15.246515, 22.333897], [10.154982, 12.847979, 14.817236], [11.902199, 14.561219, 24.076812], [11.902199, 14.561219, 13.07432], [10.793305, 10.449442, 18.575566], [9.046087, 8.736202, 20.230755], [8.407765, 11.134738, 16.920378], [8.407765, 11.134738, 22.333897], [9.046087, 8.736202, 14.817236], [10.793305, 10.449442, 24.076812], [10.793305, 10.449442, 13.07432], [9.68441, 6.337665, 18.575566], [7.937193, 4.624425, 20.230755], [7.298871, 7.022961, 16.920378], [7.298871, 7.022961, 22.333897], [7.937193, 4.624425, 14.817236], [9.68441, 6.337665, 24.076812], [9.68441, 6.337665, 13.07432], [8.575516, 2.225888, 18.575566], [6.828299, 0.512648, 20.230755], [6.189976, 2.911184, 16.920378], [6.189976, 2.911184, 22.333897], [6.828299, 0.512648, 14.817236], [8.575516, 2.225888, 24.076812], [8.575516, 2.225888, 13.07432], [7.769441, 13.533275, 18.575566], [6.022223, 11.820034, 20.230755], [5.383901, 14.218571, 16.920378], [5.383901, 14.218571, 22.333897], [6.022223, 11.820034, 14.817236], [7.769441, 13.533275, 24.076812], [7.769441, 13.533275, 13.07432], [6.660547, 9.421498, 18.575566], [4.913329, 7.708257, 20.230755], [4.275007, 10.106794, 16.920378], [4.275007, 10.106794, 22.333897], [4.913329, 7.708257, 14.817236], [6.660547, 9.421498, 24.076812], [6.660547, 9.421498, 13.07432], [5.551652, 5.309721, 18.575566], [3.804435, 3.59648, 20.230755], [3.166112, 5.995017, 16.920378], [3.166112, 5.995017, 22.333897], [3.804435, 3.59648, 14.817236], [5.551652, 5.309721, 24.076812], [5.551652, 5.309721, 13.07432], [4.442758, 1.197944, 18.575566], [2.99836, 14.903867, 20.230755], [2.057218, 1.88324, 16.920378], [2.057218, 1.88324, 22.333897], [2.99836, 14.903867, 14.817236], [4.442758, 1.197944, 24.076812], [4.442758, 1.197944, 13.07432], [3.636683, 12.505331, 18.575566], [1.889465, 10.79209, 20.230755], [1.251143, 13.190627, 16.920378], [1.251143, 13.190627, 22.333897], [1.889465, 10.79209, 14.817236], [3.636683, 12.505331, 24.076812], [3.636683, 12.505331, 13.07432], [2.527789, 8.393554, 18.575566], [0.780571, 6.680313, 20.230755], [15.564387, 9.07885, 16.920378], [15.564387, 9.07885, 22.333897], [0.780571, 6.680313, 14.817236], [2.527789, 8.393554, 24.076812], [2.527789, 8.393554, 13.07432], [1.418894, 4.281777, 18.575566], [15.093815, 2.568536, 20.230755], [14.455492, 4.967073, 16.920378], [14.455492, 4.967073, 22.333897], [15.093815, 2.568536, 14.817236], [1.418894, 4.281777, 24.076812], [1.418894, 4.281777, 13.07432], [0.31, 0.17, 18.575566], [14.28774, 13.875923, 20.230755], [13.346598, 0.855296, 16.920378], [13.346598, 0.855296, 22.333897], [14.28774, 13.875923, 14.817236], [0.31, 0.17, 24.076812], [0.31, 0.17, 13.07432]]}, "relaxed": {"symbols": ["Cu", "S", "S", "W", "S", "S", "Cu", "Cu", "S", "S", "W", "S", "S", "Cu", "Cu", "S", "S", "W", "S", "S", "Cu", "Cu", "S", "S", "W", "S", "S", "Cu", "Cu", "S", "S", "W", "S", "S", "Cu", "Cu", "S", "S", "W", "S", "S", "Cu", "Cu", "S", "S", "W", "S", "S", "Cu", "Cu", "S", "S", "W", "S", "S", "Cu", "Ge", "Te", "Te", "Bi", "Bi", "Te", "Te", "Ge", "Te", "Te", "Bi", "Bi", "Te", "Te", "Ge", "Te", "Te", "Bi", "Bi", "Te", "Te", "Ge", "Te", "Te", "Bi", "Bi", "Te", "Te", "Ge", "Te", "Te", "Bi", "Bi", "Te", "Te", "Ge", "Te", "Te", "Bi", "Bi", "Te", "Te", "Ge", "Te", "Te", "Bi", "Bi", "Te", "Te", "Ge", "Te", "Te", "Bi", "Bi", "Te", "Te", "Ge", "Te", "Te", "Bi", "Bi", "Te", "Te", "Ge", "Te", "Te", "Bi", "Bi", "Te", "Te", "Ge", "Te", "Te", "Bi", "Bi", "Te", "Te", "Ge", "Te", "Te", "Bi", "Bi", "Te", "Te", "Ge", "Te", "Te", "Bi", "Bi", "Te", "Te", "Ge", "Te", "Te", "Bi", "Bi", "Te", "Te", "Ge", "Te", "Te", "Bi", "Bi", "Te", "Te"], "cell": [[15.422138, 0.0, 0.0], [0.302819, 15.419164, 0.0], [0.0, 0.0, 31.021664]], "positions": [[1.736748, 5.462875, 8.450269], [1.703755, 7.391422, 7.176567], [3.65209, 5.316552, 9.724516], [-0.142236, 7.391191, 8.426569], [3.77615, 9.540016, 9.621158], [5.672311, 7.380893, 7.091679], [1.798139, 9.351366, 8.427398], [5.643112, 9.373254, 8.270617], [5.526225, 11.238539, 6.904459], [7.588366, 9.315196, 9.513361], [3.736842, 11.299419, 8.243527], [7.623196, 13.187159, 9.458528], [9.72005, 11.250155, 6.980106], [5.720297, 13.188741, 8.136357], [1.826682, 13.21897, 8.282871], [1.724555, 15.144252, 7.000714], [3.810533, 13.173374, 9.449992], [15.057694, -0.266418, 8.339539], [3.546336, 1.657543, 9.575554], [5.607157, -0.259709, 6.943744], [1.612965, 1.642991, 8.297464], [5.497108, 1.584345, 8.338408], [5.473949, 3.557952, 7.130565], [7.376107, 1.404206, 9.673746], [3.619144, 3.533862, 8.368813], [7.511198, 5.664386, 9.706058], [9.441137, 3.555584, 7.184647], [5.576526, 5.481145, 8.444247], [9.419161, 5.505651, 8.425627], [9.356547, 7.356037, 7.040508], [11.344287, 5.406463, 9.701999], [7.529359, 7.427748, 8.326285], [11.430829, 9.387195, 9.588012], [13.464534, 7.395391, 7.129987], [9.530593, 9.319525, 8.250601], [13.407742, 9.323865, 8.403499], [13.387507, 11.256581, 7.131805], [15.302466, 9.218508, 9.720069], [11.502569, 11.226602, 8.32374], [-0.029218, 13.349757, 9.658974], [1.842076, 11.246491, 7.066558], [13.432179, 13.188098, 8.434107], [9.609665, 13.155935, 8.290217], [9.288517, -0.282878, 7.09114], [11.471236, 13.017611, 9.660919], [7.702183, 15.077182, 8.276966], [11.262661, 1.750582, 9.744194], [13.175294, -0.292313, 7.143845], [9.341997, 1.607486, 8.458273], [13.153826, 1.632826, 8.425055], [13.104503, 3.552552, 7.140065], [15.123361, 1.564362, 9.618395], [11.286678, 3.566349, 8.434692], [-0.198579, 5.565533, 9.715584], [1.794862, 3.601512, 7.080672], [13.287166, 5.477166, 8.427367], [15.092609, 11.628991, 18.461344], [13.346024, 9.907813, 20.121287], [12.732965, 12.328405, 16.794501], [12.690084, 12.293902, 22.246997], [13.36668, 9.941443, 14.657105], [15.068188, 11.599155, 24.007278], [15.127817, 11.650995, 12.903791], [13.983727, 7.509512, 18.441885], [12.225495, 5.799546, 20.121653], [11.603235, 8.212783, 16.779572], [11.574166, 8.181723, 22.247837], [12.261961, 5.84285, 14.620219], [13.952554, 7.48676, 24.003154], [13.999586, 7.562712, 12.872906], [12.876253, 3.409404, 18.442686], [11.126251, 1.69326, 20.130424], [10.503235, 4.110894, 16.787118], [10.463629, 4.071351, 22.245605], [11.186655, 1.745579, 14.636126], [12.840001, 3.375686, 24.004122], [12.93974, 3.454477, 12.857333], [12.085892, 14.724992, 18.451533], [10.328842, 12.999325, 20.130914], [9.725648, 15.44056, 16.81041], [9.663522, 15.38152, 22.247784], [10.367023, 13.056142, 14.680088], [12.041291, 14.682666, 24.006853], [12.129205, 14.768125, 12.894682], [10.975956, 10.607597, 18.454669], [9.207709, 8.890784, 20.124418], [8.604303, 11.318723, 16.79896], [8.556278, 11.272484, 22.250869], [9.231664, 8.941382, 14.668539], [10.933944, 10.573162, 24.006542], [10.976749, 10.683877, 12.914816], [9.859359, 6.493762, 18.452275], [8.090384, 4.788337, 20.128815], [7.472558, 7.20049, 16.78637], [7.442381, 7.161596, 22.247624], [8.138497, 4.8329, 14.654557], [9.816401, 6.464456, 24.006769], [9.870237, 6.570083, 12.88056], [8.763957, 2.395405, 18.4485], [6.993279, 0.674361, 20.132524], [6.376711, 3.103746, 16.797802], [6.333451, 3.050579, 22.248853], [7.055965, 0.718706, 14.690437], [8.707168, 2.354073, 24.007737], [8.806107, 2.445046, 12.89836], [7.96201, 13.71196, 18.466186], [6.191003, 11.978421, 20.126352], [5.588199, 14.405728, 16.804651], [5.532784, 14.359195, 22.250517], [6.224567, 12.015476, 14.708646], [7.908469, 13.662267, 24.009981], [7.989085, 13.753793, 12.9402], [6.838947, 9.586168, 18.468676], [5.069779, 7.869203, 20.123443], [4.45321, 10.277183, 16.789593], [4.424111, 10.245751, 22.250121], [5.094956, 7.892901, 14.683366], [6.797614, 9.553455, 24.010179], [6.835707, 9.637583, 12.931891], [5.725976, 5.470889, 18.458438], [3.959097, 3.756349, 20.12287], [3.325625, 6.160283, 16.779817], [3.309362, 6.13278, 22.248906], [4.008748, 3.774607, 14.667575], [5.68184, 5.442903, 24.007804], [5.752347, 5.508426, 12.910383], [4.620324, 1.372028, 18.46316], [3.166135, 15.057867, 20.124152], [2.238134, 2.051597, 16.785562], [2.201504, 2.017815, 22.247154], [3.218226, 15.074393, 14.692519], [4.576573, 1.328682, 24.008772], [4.695871, 1.376692, 12.929828], [3.813636, 12.669913, 18.471707], [2.057521, 10.941788, 20.120925], [1.438129, 13.351074, 16.78367], [1.402089, 13.323808, 22.249745], [2.083262, 10.955533, 14.681626], [3.77751, 12.634766, 24.010564], [3.850692, 12.678985, 12.938189], [2.689867, 8.543833, 18.462587], [0.936278, 6.828363, 20.117212], [15.730609, 9.226738, 16.777555], [15.710459, 9.211093, 22.249133], [0.963512, 6.841748, 14.647756], [2.664123, 8.522429, 24.007664], [2.709148, 8.564112, 12.906689], [1.57915, 4.436783, 18.449405], [15.254072, 2.714485, 20.121472], [14.61693, 5.121359, 16.773304], [14.595752, 5.095422, 22.245015], [15.306837, 2.739708, 14.633376], [1.550099, 4.40809, 24.003669], [1.644039, 4.447689, 12.878949], [0.479755, 0.330719, 18.452819], [14.462681, 14.020211, 20.124586], [13.535988, 1.018249, 16.78305], [13.492183, 0.984513, 22.246851], [14.503398, 14.049234, 14.658843], [0.447577, 0.293591, 24.006726], [0.55786, 0.332908, 12.904461]]}}, "run_times": ["HSE06 bands of a free sheet in our DFT code, on 12×12 k-points (7 atoms): 44 s on 16 vCPUs (Intel Xeon).", "HSE06 bands of a free sheet with spin–orbit coupling in our DFT code, on 12×12 k-points (7 atoms): 2,138 s on 16 vCPUs (Intel Xeon).", "r²SCAN bands of a free sheet with spin–orbit coupling in our DFT code, on 24×24 k-points (7 atoms): 29 s on 16 vCPUs (Intel Xeon).", "relaxation in r²SCAN+rVV10, in our DFT code (161 atoms): 447 s on 32 vCPUs (Intel Xeon).", "single point in r²SCAN+rVV10, in our DFT code, 2 runs (105 to 161 atoms): 57 to 140 s each on 32 vCPUs (AMD EPYC, Intel Xeon).", "single point in r²SCAN+rVV10, in our DFT code (56 atoms): 97 s on 16 vCPUs (Intel Xeon)."]}